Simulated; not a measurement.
{"material": "amorphous AlPO₄ on monolayer MoS₂", "family": "amorphous insulators on monolayer channels", "design": {"channel": "MoS2", "host": "P", "guest": "Al", "share": 0.5, "nitrogen": 0}, "what": "one periodic stack of amorphous AlPO₄ and monolayer MoS₂, with two interfaces", "formula": "Al21Mo12H8O88P21S24", "method": "A stack is periodic, with one perfect trigonal prismatic sheet of 12 formula units between the two faces of a film of the insulator. The film was melted and quenched alone by the learned potential PET-MAD, with every mass set to 25 u, and four hydrogens on each face, which extra anions balance (two H₂O in an oxide). Restraints kept it within 21 Å, the anions apart, and each hydrogen on an anion near its face. That potential, with D3's dispersion, laid the sheet on the film and set the stack's height. Then r²SCAN+rVV10 relaxed its atoms for up to about eight steps at Γ, and r²SCAN at one other k-point lined up the sheet and the film's middle by the potentials at their atoms. The insulator's edges are medians over 6 cells of the glass alone, which PET-MAD quenched and r²SCAN relaxed. They are from PBE0 with 1/ε∞ of exact exchange, in one snapshot of PET-MAD's zero-point and 300 K vibrations. The sheet is cut from the 2H crystal, as r²SCAN+rVV10 relaxes that. Its edges are the free sheet's in HSE06, each moved as spin–orbit coupling moves r²SCAN's. The code is our DFT code, but for the crystal, the spin–orbit shifts and the glass's ε∞, which are VASP's.", "check_against_measurements": {"summary": "This method failed its check, against 20 barriers for holes by photoemission on MoS₂ and WS₂ of one or more layers. A change of insulator was 1.31 eV off (root mean square), where 0.5 was allowed and predicting no change gives 1.28. The values were 1.0 eV off, and the worst, one each of TiO₂ and ZnO, 2.5 eV. Three changes of channel on silica were 0.95 eV off, against 0.57. Six conduction edges by internal photoemission were from 0.4 eV too low to 1.4 eV too high. These figures are from before hydrogen was tethered to the anions in the melt. The channel's gap, which the barrier for electrons subtracts, is unchecked, as are the density, the permittivity and the bonds.", "properties": {}}, "caveats": ["The barriers rest on the dipoles of the film's faces, which the potential and the assumed amount of hydrogen set, and the standard errors leave that out. The potential feels no long-range field, and nothing keeps a film unpolarised. So a stack's barriers are for the film's middle, between faces whose own can differ by 2 eV. An insulator that is grown on a sheet may meet it quite differently, and its screening of the sheet's gap isn't included.", "A stack has a gap if r²SCAN gives it over 0.3 eV at its one k-point. The others are averaged in, and the mean is unsound if they are the majority.", "By our own rule, a cell is partly crystallised if its cations' strongest Bragg peak is over half a perfect crystal's. Glassy ones have 0.15 to 0.4 of it, and some lie between.", "The hybrid's gaps of these glasses can miss those of real films by about 2 eV either way. Silica's is 9.9 eV against a measured 8.9 (Afanas'ev and Stesmans, 2000).", "The quick quench leaves defects in some films, such as molecules of water, or silicon with under four anions."], "against_photoemission": "This very pair wasn't compared. In the check's Al₂O₃ on monolayer MoS₂, the insulator's conduction edge over the channel's valence edge is 0.31 eV above one group's measured value, and the barrier for holes is 0.61 eV below one group's measured value. In the check's Al₂O₃ on multilayer MoS₂, the barrier for holes is within 0.1 eV of the median of 2 series of measurements (whose values span 0.0 eV). In the check's Al₀.₅₇Hf₀.₄₃O₁.₇₂ on multilayer MoS₂, the barrier for holes is 0.18 eV below one group's measured value. In the check's Al₀.₇₁Hf₀.₂₉O₁.₆₅ on multilayer MoS₂, the barrier for holes is 0.25 eV below one group's measured value. This design may miss by another amount.", "this_stack": {"electron_barrier_ev": 3.16, "hole_barrier_ev": 3.817, "r2scan_gap_at_one_k_point_ev": 2.119}, "mean_of_all_stacks": {"electron_barrier_ev": 3.181, "hole_barrier_ev": 3.795, "percent_with_a_gap": 75.0}, "partly_crystallised": false, "strongest_bragg_peak_of_the_cations": 0.239, "closest_pair_across_without_hydrogen": {"atoms": "S–O", "angstrom": 2.88}, "hydrogens_on_no_anion": 0, "oxygens_with_two_or_more_hydrogens": 1, "quench_ps": 14.1, "structure_from_learned_potential": {"lattice_angstrom": [[11.0, 0.0, 0.0], [-5.5, 9.526, 0.0], [0.0, 0.0, 28.444]], "sites_fractional": [["Mo", 0.1628, 0.6419, 0.0566], ["S", 0.8292, 0.3087, 0.0018], ["S", 0.8293, 0.3083, 0.1113], ["Mo", 0.3291, 0.9756, 0.0564], ["S", 0.996, 0.6423, 0.0024], ["S", 0.9961, 0.6428, 0.1113], ["Mo", 0.163, 0.1422, 0.0566], ["S", 0.8292, 0.8098, 0.0017], ["S", 0.8283, 0.8093, 0.111], ["Mo", 0.3282, 0.4736, 0.0562], ["S", 0.9961, 0.1428, 0.0023], ["S", 0.9957, 0.1426, 0.111], ["Mo", 0.4959, 0.808, 0.0562], ["S", 0.1622, 0.4755, 0.0017], ["S", 0.1628, 0.4754, 0.1111], ["Mo", 0.4951, 0.3081, 0.0563], ["S", 0.1626, 0.9757, 0.0019], ["S", 0.1628, 0.9761, 0.1112], ["Mo", 0.6619, 0.6413, 0.0561], ["S", 0.3288, 0.3078, 0.0016], ["S", 0.3292, 0.3087, 0.1111], ["Mo", 0.8283, 0.9758, 0.0565], ["S", 0.4944, 0.6395, 0.0018], ["S", 0.4951, 0.6395, 0.1101], ["Mo", 0.6626, 0.1417, 0.0565], ["S", 0.3287, 0.8087, 0.0017], ["S", 0.33, 0.8094, 0.111], ["Mo", 0.8292, 0.4747, 0.0566], ["S", 0.4958, 0.1416, 0.0019], ["S", 0.496, 0.1424, 0.1108], ["Mo", 0.996, 0.8096, 0.0565], ["S", 0.6627, 0.4746, 0.0017], ["S", 0.6619, 0.4754, 0.1109], ["Mo", 0.9958, 0.3092, 0.0565], ["S", 0.6625, 0.9757, 0.0016], ["S", 0.6622, 0.9751, 0.111], ["O", 0.5131, 0.0437, 0.7236], ["O", 0.6207, 0.4941, 0.5006], ["O", 0.5081, 0.7436, 0.1998], ["P", 0.1826, 0.4529, 0.8053], ["O", 0.2689, 0.8469, 0.7002], ["Al", 0.3093, 0.2499, 0.57], ["Al", 0.9473, 0.9212, 0.337], ["O", 0.4971, 0.795, 0.6883], ["P", 0.6613, 0.195, 0.5362], ["P", 0.6368, 0.8324, 0.8674], ["Al", 0.3273, 0.7706, 0.3004], ["O", 0.2158, 0.337, 0.303], ["O", 0.553, 0.8065, 0.8219], ["O", 0.2812, 0.6022, 0.7894], ["O", 0.3703, 0.7554, 0.4494], ["O", 0.6373, 0.2501, 0.6713], ["O", 0.8257, 0.8293, 0.7629], ["O", 0.3707, 0.53, 0.676], ["Al", 0.6608, 0.8856, 0.6502], ["P", 0.0132, 0.0973, 0.4148], ["O", 0.512, 0.8219, 0.2835], ["P", 0.3357, 0.4893, 0.3003], ["O", 0.1565, 0.0888, 0.5577], ["O", 0.4934, 0.0113, 0.6357], ["Al", 0.5155, 0.7467, 0.4712], ["O", 0.1361, 0.7025, 0.3053], ["P", 0.7532, 0.736, 0.717], ["O", 0.7811, 0.5228, 0.629], ["O", 0.6223, 0.1753, 0.2754], ["O", 0.7105, 0.0484, 0.3399], ["O", 0.0603, 0.229, 0.3855], ["O", 0.6172, 0.8748, 0.5129], ["O", 0.2636, 0.7352, 0.2283], ["O", 0.0261, 0.4378, 0.8132], ["O", 0.1908, 0.4474, 0.8635], ["O", 0.0172, 0.9149, 0.8185], ["O", 0.9771, 0.0285, 0.8962], ["O", 0.7475, 0.787, 0.8646], ["O", 0.1804, 0.3353, 0.7814], ["O", 0.9201, 0.292, 0.3084], ["O", 0.9731, 0.7921, 0.3135], ["P", 0.8985, 0.6572, 0.6495], ["Al", 0.0971, 0.9387, 0.6027], ["O", 0.6991, 0.2893, 0.5789], ["O", 0.155, 0.0388, 0.6522], ["Al", 0.0422, 0.2447, 0.3228], ["O", 0.2375, 0.8921, 0.5993], ["P", 0.4714, 0.4628, 0.4878], ["O", 0.2893, 0.3526, 0.6126], ["O", 0.7102, 0.9906, 0.8794], ["O", 0.5273, 0.9785, 0.2169], ["O", 0.5694, 0.964, 0.4159], ["P", 0.3743, 0.3954, 0.6587], ["O", 0.3299, 0.9487, 0.4205], ["O", 0.8993, 0.0559, 0.8058], ["P", 0.7413, 0.9796, 0.5417], ["Al", 0.1511, 0.8512, 0.4321], ["O", 0.0014, 0.8494, 0.4636], ["O", 0.3696, 0.7996, 0.3627], ["P", 0.4099, 0.8679, 0.4107], ["O", 0.3518, 0.8893, 0.7836], ["O", 0.3051, 0.2919, 0.6982], ["O", 0.8142, 0.4917, 0.4241], ["O", 0.9658, 0.0644, 0.3025], ["P", 0.569, 0.8621, 0.2334], ["O", 0.4306, 0.5263, 0.3434], ["O", 0.5235, 0.4297, 0.6492], ["Al", 0.0359, 0.0076, 0.5103], ["Al", 0.8849, 0.0995, 0.8638], ["O", 0.4566, 0.589, 0.5015], ["O", 0.5332, 0.749, 0.9077], ["O", 0.7303, 0.9445, 0.2389], ["P", 0.4857, 0.0612, 0.2543], ["O", 0.3289, 0.7657, 0.8741], ["O", 0.3645, 0.333, 0.5145], ["P", 0.0338, 0.4229, 0.8695], ["O", 0.417, 0.1281, 0.2237], ["O", 0.3004, 0.0597, 0.7415], ["O", 0.6928, 0.2843, 0.4919], ["O", 0.0323, 0.6477, 0.6538], ["Al", 0.3775, 0.7687, 0.8158], ["O", 0.4224, 0.4979, 0.2554], ["P", 0.7643, 0.4708, 0.3733], ["Al", 0.7515, 0.4617, 0.4821], ["O", 0.2905, 0.6701, 0.6321], ["Al", 0.9311, 0.8542, 0.8734], ["Al", 0.5455, 0.5735, 0.3896], ["O", 0.4575, 0.4444, 0.4341], ["O", 0.377, 0.9604, 0.2879], ["O", 0.0197, 0.846, 0.544], ["O", 0.0526, 0.997, 0.3869], ["O", 0.7097, 0.0598, 0.676], ["O", 0.9368, 0.2685, 0.8826], ["O", 0.8605, 0.6818, 0.7017], ["O", 0.7633, 0.1327, 0.5306], ["Al", 0.6205, 0.352, 0.6251], ["O", 0.1457, 0.7589, 0.4867], ["Al", 0.407, 0.0408, 0.5896], ["O", 0.4358, 0.213, 0.5946], ["P", 0.0258, 0.7007, 0.3354], ["O", 0.6764, 0.54, 0.3665], ["O", 0.0197, 0.5257, 0.8984], ["O", 0.616, 0.6208, 0.7298], ["Al", 0.199, 0.1103, 0.7062], ["Al", 0.2109, 0.768, 0.6453], ["O", 0.5119, 0.0683, 0.5381], ["O", 0.7636, 0.853, 0.3412], ["O", 0.5381, 0.7147, 0.6162], ["O", 0.8533, 0.019, 0.4215], ["Al", 0.7773, 0.9799, 0.2982], ["O", 0.7288, 0.9643, 0.5938], ["O", 0.0493, 0.0496, 0.7416], ["P", 0.4231, 0.6778, 0.6522], ["O", 0.6016, 0.7404, 0.4173], ["O", 0.8955, 0.5458, 0.3386], ["O", 0.9844, 0.766, 0.9081], ["O", 0.0674, 0.7393, 0.3864], ["O", 0.9333, 0.7882, 0.6221], ["Al", 0.6943, 0.9223, 0.388], ["P", 0.9549, 0.9688, 0.7814], ["O", 0.276, 0.5855, 0.2969], ["O", 0.6973, 0.3185, 0.3587], ["O", 0.0891, 0.1262, 0.462], ["P", 0.5956, 0.0971, 0.6754], ["P", 0.0109, 0.7508, 0.5039], ["O", 0.8943, 0.6021, 0.5109], ["Al", 0.7457, 0.2173, 0.3225], ["P", 0.3514, 0.956, 0.7372], ["O", 0.7738, 0.844, 0.6797], ["O", 0.8736, 0.9854, 0.5245], ["H", 0.4706, 0.1785, 0.1962], ["H", 0.4548, 0.5827, 0.2361], ["H", 0.323, 0.7132, 0.2087], ["H", 0.175, 0.6491, 0.2314], ["H", 0.9974, 0.0534, 0.9291], ["H", 0.4398, 0.746, 0.9019], ["H", 0.9854, 0.6806, 0.9014], ["H", 0.2349, 0.7299, 0.8857]]}, "structure_after_r2scan": {"lattice_angstrom": [[11.0, 0.0, 0.0], [-5.5, 9.526, 0.0], [0.0, 0.0, 28.444]], "sites_fractional": [["Mo", 0.1672, 0.6182, 0.0573], ["S", 0.8341, 0.285, 0.0025], ["S", 0.8341, 0.2851, 0.1126], ["Mo", 0.3336, 0.9512, 0.0574], ["S", 0.0005, 0.6189, 0.0028], ["S", 0.0008, 0.6183, 0.1125], ["Mo", 0.1682, 0.1178, 0.0578], ["S", 0.8339, 0.7856, 0.0027], ["S", 0.8331, 0.7842, 0.1126], ["Mo", 0.3334, 0.4505, 0.0573], ["S", 0.001, 0.1183, 0.0036], ["S", 0.0009, 0.1185, 0.1126], ["Mo", 0.5008, 0.7841, 0.0573], ["S", 0.1668, 0.4515, 0.0024], ["S", 0.1677, 0.4522, 0.1125], ["Mo", 0.5009, 0.2853, 0.0572], ["S", 0.1671, 0.9512, 0.0026], ["S", 0.1676, 0.951, 0.1127], ["Mo", 0.6673, 0.6177, 0.0572], ["S", 0.3336, 0.284, 0.0024], ["S", 0.3347, 0.2849, 0.1125], ["Mo", 0.8332, 0.951, 0.0579], ["S", 0.5, 0.6163, 0.0026], ["S", 0.5004, 0.6163, 0.1116], ["Mo", 0.668, 0.1183, 0.0576], ["S", 0.334, 0.7846, 0.0023], ["S", 0.3345, 0.7846, 0.1119], ["Mo", 0.8341, 0.4515, 0.0575], ["S", 0.501, 0.118, 0.0026], ["S", 0.5007, 0.1189, 0.112], ["Mo", 0.0006, 0.7852, 0.0576], ["S", 0.668, 0.4516, 0.0023], ["S", 0.6672, 0.4515, 0.1123], ["Mo", 0.0006, 0.2857, 0.0577], ["S", 0.6678, 0.9517, 0.0027], ["S", 0.6666, 0.9509, 0.1124], ["O", 0.5161, 0.0524, 0.7244], ["O", 0.6197, 0.5022, 0.4977], ["O", 0.5037, 0.7459, 0.2001], ["P", 0.1813, 0.4618, 0.7991], ["O", 0.2724, 0.8559, 0.7012], ["Al", 0.3108, 0.2577, 0.5702], ["Al", 0.9445, 0.9263, 0.3372], ["O", 0.4993, 0.8023, 0.6887], ["P", 0.6627, 0.2035, 0.5365], ["P", 0.6351, 0.8402, 0.8679], ["Al", 0.3214, 0.7733, 0.3], ["O", 0.2132, 0.3411, 0.3046], ["O", 0.5518, 0.8132, 0.8222], ["O", 0.2818, 0.6131, 0.7853], ["O", 0.3673, 0.7617, 0.4496], ["O", 0.6385, 0.259, 0.672], ["O", 0.8259, 0.8369, 0.7625], ["O", 0.3714, 0.5364, 0.6762], ["Al", 0.6615, 0.8944, 0.6506], ["P", 0.0083, 0.1003, 0.4155], ["O", 0.5061, 0.8233, 0.2839], ["P", 0.3307, 0.4937, 0.3002], ["O", 0.157, 0.0974, 0.5583], ["O", 0.4938, 0.0199, 0.6367], ["Al", 0.5126, 0.7535, 0.4712], ["O", 0.1303, 0.7064, 0.3047], ["P", 0.7566, 0.7467, 0.7161], ["O", 0.7845, 0.5309, 0.6296], ["O", 0.618, 0.1784, 0.2759], ["O", 0.7076, 0.0533, 0.3399], ["O", 0.0558, 0.2318, 0.3861], ["O", 0.6184, 0.8843, 0.5116], ["O", 0.2605, 0.7414, 0.2288], ["O", 0.0273, 0.4491, 0.8096], ["O", 0.1925, 0.4472, 0.8567], ["O", 0.0157, 0.92, 0.8188], ["O", 0.975, 0.0352, 0.8959], ["O", 0.7465, 0.7957, 0.865], ["O", 0.1759, 0.348, 0.7717], ["O", 0.9168, 0.297, 0.3091], ["O", 0.9682, 0.7974, 0.3127], ["P", 0.9017, 0.6666, 0.6493], ["Al", 0.0996, 0.9464, 0.603], ["O", 0.7017, 0.297, 0.5795], ["O", 0.1569, 0.0441, 0.6528], ["Al", 0.0388, 0.2496, 0.3234], ["O", 0.2403, 0.9003, 0.5996], ["P", 0.4691, 0.4702, 0.4872], ["O", 0.291, 0.3612, 0.6125], ["O", 0.7088, 0.9991, 0.8789], ["O", 0.5245, 0.9814, 0.2176], ["O", 0.5638, 0.9693, 0.4147], ["P", 0.3771, 0.4035, 0.6584], ["O", 0.3242, 0.9536, 0.4199], ["O", 0.9007, 0.0637, 0.8054], ["P", 0.7397, 0.9874, 0.5417], ["Al", 0.1445, 0.8594, 0.4306], ["O", 0.9933, 0.8522, 0.4635], ["O", 0.3616, 0.8014, 0.3628], ["P", 0.4042, 0.8721, 0.4103], ["O", 0.3552, 0.8997, 0.7847], ["O", 0.3107, 0.2983, 0.6974], ["O", 0.8154, 0.4972, 0.424], ["O", 0.9632, 0.0698, 0.3032], ["P", 0.5644, 0.8638, 0.2339], ["O", 0.4313, 0.5343, 0.3418], ["O", 0.5268, 0.4406, 0.6479], ["Al", 0.0347, 0.0144, 0.5115], ["Al", 0.8836, 0.1063, 0.8635], ["O", 0.4556, 0.5964, 0.5018], ["O", 0.5324, 0.7578, 0.9083], ["O", 0.7256, 0.9459, 0.2397], ["P", 0.482, 0.0641, 0.2545], ["O", 0.3235, 0.7629, 0.8735], ["O", 0.3655, 0.3407, 0.5147], ["P", 0.0395, 0.4311, 0.8656], ["O", 0.4141, 0.1308, 0.2235], ["O", 0.304, 0.0694, 0.742], ["O", 0.6917, 0.2925, 0.4924], ["O", 0.0361, 0.6586, 0.6541], ["Al", 0.3763, 0.7735, 0.8155], ["O", 0.4121, 0.5001, 0.2542], ["P", 0.7614, 0.4755, 0.3737], ["Al", 0.752, 0.4695, 0.4819], ["O", 0.2931, 0.6789, 0.6327], ["Al", 0.9294, 0.8602, 0.874], ["Al", 0.5408, 0.579, 0.3892], ["O", 0.4487, 0.4507, 0.4336], ["O", 0.3738, 0.9641, 0.2884], ["O", 0.0273, 0.8558, 0.5432], ["O", 0.0482, 0.9996, 0.3879], ["O", 0.7118, 0.0692, 0.6764], ["O", 0.938, 0.2781, 0.8787], ["O", 0.8653, 0.6939, 0.7013], ["O", 0.7651, 0.1414, 0.53], ["Al", 0.6235, 0.361, 0.6256], ["O", 0.1402, 0.762, 0.4839], ["Al", 0.409, 0.0493, 0.5903], ["O", 0.4376, 0.2212, 0.5947], ["P", 0.0206, 0.7059, 0.3346], ["O", 0.6721, 0.5435, 0.3681], ["O", 0.0358, 0.5373, 0.8957], ["O", 0.6188, 0.6299, 0.7274], ["Al", 0.201, 0.1177, 0.7066], ["Al", 0.2151, 0.778, 0.6463], ["O", 0.5137, 0.076, 0.5388], ["O", 0.761, 0.8584, 0.3418], ["O", 0.5397, 0.7204, 0.6168], ["O", 0.8486, 0.0226, 0.4224], ["Al", 0.7748, 0.9846, 0.2985], ["O", 0.7196, 0.9726, 0.5937], ["O", 0.0512, 0.0546, 0.7418], ["P", 0.4252, 0.6849, 0.6527], ["O", 0.5973, 0.7456, 0.4172], ["O", 0.8896, 0.5514, 0.338], ["O", 0.9805, 0.7701, 0.9082], ["O", 0.0615, 0.7447, 0.3855], ["O", 0.9341, 0.7952, 0.6206], ["Al", 0.6898, 0.9274, 0.3881], ["P", 0.9555, 0.9755, 0.7816], ["O", 0.2687, 0.5878, 0.2978], ["O", 0.6945, 0.3234, 0.359], ["O", 0.0845, 0.1302, 0.4628], ["P", 0.5974, 0.106, 0.6762], ["P", 0.0089, 0.7565, 0.5031], ["O", 0.8915, 0.6092, 0.512], ["Al", 0.742, 0.2219, 0.3225], ["P", 0.3544, 0.9652, 0.7382], ["O", 0.7787, 0.856, 0.679], ["O", 0.8729, 0.9904, 0.5273], ["H", 0.458, 0.1657, 0.1931], ["H", 0.4473, 0.5859, 0.2352], ["H", 0.316, 0.7181, 0.2077], ["H", 0.1668, 0.6614, 0.2292], ["H", 0.9977, 0.0619, 0.9287], ["H", 0.4376, 0.7513, 0.9015], ["H", 0.9858, 0.6866, 0.9022], ["H", 0.2283, 0.7138, 0.885]]}, "definitions": "The barrier for holes is the channel's valence edge less the insulator's, and that for electrons is the insulator's conduction edge less the channel's. By our own rule, the glass's valence edge passes over one filled level for every 20 anions, which in oxides usually puts it 0.2 to 0.7 eV under the highest, and with nitrogen can put it further. Its conduction edge passes over up to as many empty levels that are spread over fewer than ten atoms.", "run_times": ["r²SCAN and HSE06 on the channel in our DFT code, 2 runs (3 to 12 atoms): 8 to 30 s each on 16 vCPUs (AMD EPYC, Intel Xeon).", "melt, quench and vibrations of the glass with PET-MAD, 6 runs (114 atoms): 1,860 to 2,666 s each on 4 vCPUs (AMD EPYC, Intel Xeon).", "r²SCAN relaxation of the glass in our DFT code, 6 runs (114 atoms): 264 to 468 s each on 16 vCPUs (AMD EPYC, Intel Xeon).", "levels of the glass in our DFT code, once with HSE06 and twice with dielectric-dependent PBE0, 6 runs (114 atoms): 201 to 422 s each on 16 vCPUs (AMD EPYC).", "melt and quench of the film with PET-MAD, 16 runs (138 atoms): 1,365 to 2,712 s each on 4 vCPUs (AMD EPYC, Intel Xeon).", "relaxation of the sheet on the film with PET-MAD and D3, 16 runs (174 atoms): 286 to 828 s each on 4 vCPUs (AMD EPYC, Intel Xeon).", "r²SCAN+rVV10 relaxation of the stack in our DFT code, 16 runs (174 atoms): 56 to 280 s each on 16 vCPUs (AMD EPYC, Intel Xeon)."]}